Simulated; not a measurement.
{"formula": "Li3Mg5GeBi3", "space_group": "R3m", "property": "electric field gradients and quadrupole couplings", "method": {"name": "r²SCAN+rVV10", "program": "dft", "known_error": "In our tests on 74 crystals, 83 quadrupole couplings of various elements lay typically 10% from the measured ones, and within 25% four times in five, though small ones can be far off."}, "notes": ["The gradients are for atoms at rest. Vzz is the tensor's principal value of largest size. A coupling is the size of eQVzz/h, for the isotope's tabulated quadrupole moment Q (Stone, IAEA, INDC(NDS)-0833, 2021, and for Bi arXiv:2503.19488). A site's number counts its element's sites in the structure's order. The gradients are calculated with harder PAW data than usual, which can change the gradients at elements other than Bi by about a tenth.", "Spin–orbit coupling is left out, which can move the gradients at and beside Bi. In our tests it moved some heavy elements' by next to nothing, and Bi's in Bi₂Se₃ by over half.", "The remaining notes are on the crystal's structure and ground state.", "The ground state's two gaps alone don't show whether spin–orbit coupling has inverted the bands.", "Without spin–orbit coupling, the gap in r²SCAN+rVV10 of a compound of Pb, Bi or Po can be far wider than the real one, as it is in PbTe and Bi₂Te₃.", "With spin–orbit coupling a gap in r²SCAN+rVV10 is usually too narrow, unless the bands are inverted, so it needn't be nearer the real one than the gap without."], "structure": {"cell": {"a": 4.687, "c": 46.344}, "sites": [["Li", "3a", 0, 0, 0], ["Li", "3a", 0, 0, 0.2471], ["Li", "3a", 0, 0, 0.4951], ["Mg", "3a", 0, 0, 0.1171], ["Mg", "3a", 0, 0, 0.3727], ["Mg", "3a", 0, 0, 0.6221], ["Mg", "3a", 0, 0, 0.7424], ["Mg", "3a", 0, 0, 0.8708], ["Ge", "3a", 0, 0, 0.0587], ["Bi", "3a", 0, 0, 0.3099], ["Bi", "3a", 0, 0, 0.5585], ["Bi", "3a", 0, 0, 0.8074]], "relaxed_in": "r²SCAN+rVV10", "starting_structure": "a calculated one, made by putting other elements into a structure from the Materials Project or the Crystallography Open Database and relaxing it with the learned potential PET-OMat"}, "values": {"sites": {"Li1": {"Vzz_1e21_V_per_m2": -0.048, "asymmetry": 0.0, "isotope": "7Li", "quadrupole_coupling_size_MHz": 0.046, "highest_NQR_line_MHz": 0.023}, "Li2": {"Vzz_1e21_V_per_m2": -0.006, "asymmetry": 0.0, "isotope": "7Li", "quadrupole_coupling_size_MHz": 0.0062, "highest_NQR_line_MHz": 0.0031}, "Li3": {"Vzz_1e21_V_per_m2": 0.0}, "Mg1": {"Vzz_1e21_V_per_m2": -0.95, "asymmetry": 0.0, "isotope": "25Mg", "quadrupole_coupling_size_MHz": 4.58, "highest_NQR_line_MHz": 1.37}, "Mg2": {"Vzz_1e21_V_per_m2": 0.039, "asymmetry": 0.0, "isotope": "25Mg", "quadrupole_coupling_size_MHz": 0.186, "highest_NQR_line_MHz": 0.056}, "Mg3": {"Vzz_1e21_V_per_m2": 0.34, "asymmetry": 0.0, "isotope": "25Mg", "quadrupole_coupling_size_MHz": 1.64, "highest_NQR_line_MHz": 0.493}, "Mg4": {"Vzz_1e21_V_per_m2": 0.78, "asymmetry": 0.0, "isotope": "25Mg", "quadrupole_coupling_size_MHz": 3.74, "highest_NQR_line_MHz": 1.12}, "Mg5": {"Vzz_1e21_V_per_m2": 0.45, "asymmetry": 0.0, "isotope": "25Mg", "quadrupole_coupling_size_MHz": 2.17, "highest_NQR_line_MHz": 0.652}, "Ge": {"Vzz_1e21_V_per_m2": -4.3, "asymmetry": 0.0, "isotope": "73Ge", "quadrupole_coupling_size_MHz": 20.4, "highest_NQR_line_MHz": 3.4}, "Bi1": {"Vzz_1e21_V_per_m2": 6.11, "asymmetry": 0.0, "Vzz_axis": "along c (along its bonds to Li and Mg)", "isotope": "209Bi", "quadrupole_coupling_size_MHz": 62.4, "highest_NQR_line_MHz": 10.4}, "Bi2": {"Vzz_1e21_V_per_m2": 6.94, "asymmetry": 0.0, "Vzz_axis": "along c (along its bonds to Li and Mg)", "isotope": "209Bi", "quadrupole_coupling_size_MHz": 70.8, "highest_NQR_line_MHz": 11.8}, "Bi3": {"Vzz_1e21_V_per_m2": 13.4, "asymmetry": 0.0, "Vzz_axis": "along c (towards a neighbouring Mg)", "isotope": "209Bi", "quadrupole_coupling_size_MHz": 137, "highest_NQR_line_MHz": 22.8}}}, "ground_state": {"method": "r²SCAN+rVV10", "program": "dft", "energy_above_hull_meV_per_atom": 21, "magnetic_order": "none"}, "notes_on_the_results": {"notes": ["By Löwdin's projections, Bi1's p orbital along the axis of Vzz holds 1.65 electrons, and the two across it 1.67 each on average; Bi2's p orbital along the axis of Vzz holds 1.65 electrons, and the two across it 1.66 each on average; Bi3's p orbital along the axis of Vzz holds 1.64 electrons, and the two across it 1.68 each on average. These counts move charge from anions to cations, so they compare only between sites with like neighbours, and to about 0.03 electron. In our tests an imbalance of under 0.2 electron followed the gradient poorly.", "At Li3, Vzz is under 0.005 in size, and is counted as zero."]}, "run_times": {"this_property": ["r²SCAN+rVV10 single point with electric field gradients (12 atoms, 128 k-points, 800 eV cutoff): 70 s on 4 vCPUs (Intel Xeon).", "r²SCAN+rVV10 single point (12 atoms, 128 k-points): 31 s on 4 vCPUs (Intel Xeon).", "Together these used 6.7 vCPU-minutes."]}}